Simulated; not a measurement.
{"formula": "C24H18Cu2I2N4O3", "space_group": "C2", "property": "point defect", "of": {"defect": "O vacancy", "site": ["O", "2a", 0, 0.5618, 0]}, "method": {"name": "r²SCAN+rVV10 supercell at one k-point, searched from several starting structures in PBEsol, corrected for its size, and set against HSE06's band edges", "program": "VASP 6.6.1, with our DFT code for the band edges and the permittivity, and pydefect 0.10.1 for the correction", "known_error": "Seven anion vacancies' levels were 0.6 eV from measured ones on average; formation energies were 0.5 eV off for Schottky and Frenkel pairs, nearly all in halides, and a like calculation of neutral oxygen vacancies was 0.8 eV off."}, "notes": ["Charges from +2 to −2 were calculated, in a supercell of 159 atoms whose images lie 8.8 Å apart. There, at one mean-value k-point, away from Γ, VASP relaxed 14 defect structures with PBEsol, and then, with r²SCAN+rVV10, the best at each charge that the defect held. A relaxation stops, often at its first step in the second functional, once it is predicted to gain under 4 meV more in the first or 8 meV in the second, and that gain is counted. One that runs out of steps may have up to 50 meV left. The size correction (after Kumagai and Oba) uses a static permittivity of 3.8 to 5.5 by axis. Of two sites it is on the one that is lowest at a charge of 0, by 2.60 eV in PBEsol. Its other charges were started only there, and on another site its levels may differ.", "The remaining notes are on the crystal's structure and ground state.", "r²SCAN binds monovalent Cu in halides too weakly against divalent Cu and the metal, by 0.3 to 0.5 eV for each Cu atom in our tests against measurement. So it makes the real CuCl, CuBr and CuI unstable, and halides with less Cu too stable.", "r²SCAN+rVV10 puts Cu's and Ag's filled d levels too high, so such a compound's gap is typically 0.6 to 1.1 eV too narrow, and can close."], "caution": "Some of these results are doubtful; see the notes after them.", "structure": {"cell": {"a": 31.136, "b": 4.059, "c": 8.848, "beta": 98.56}, "sites": [["N", "4c", 0.1059, 0, 0.6187], ["N", "4c", 0.1987, 0.5631, 0.237], ["H", "4c", 0.0077, 0.6583, 0.2894], ["H", "4c", 0.0391, 0.4168, 0.5349], ["H", "4c", 0.0604, 0.1053, 0.0832], ["H", "4c", 0.0897, 0.5744, 0.2151], ["H", "4c", 0.1089, 0.8744, 0.9093], ["H", "4c", 0.1327, 0.8896, 0.6755], ["H", "4c", 0.1492, 0.3613, 0.0828], ["H", "4c", 0.1878, 1.0008, 0.5515], ["H", "4c", 0.2428, 0.7831, 0.4039], ["Cu", "4c", 0.2442, 0.4677, 0.1034], ["C", "4c", 0.0174, 0.4808, 0.7519], ["C", "4c", 0.0237, 0.394, 0.9051], ["C", "4c", 0.044, 0.3507, 0.6544], ["C", "4c", 0.0565, 0.176, 0.9636], ["C", "4c", 0.0774, 0.1353, 0.7117], ["C", "4c", 0.0835, 0.0491, 0.8665], ["C", "4c", 0.0976, 0.9514, 0.465], ["C", "4c", 0.1234, 0.621, 0.2609], ["C", "4c", 0.1338, 0.8024, 0.3951], ["C", "4c", 0.1564, 0.5032, 0.1873], ["C", "4c", 0.1776, 0.8554, 0.4497], ["C", "4c", 0.2086, 0.7339, 0.3674], ["O", "2a", 0, 0.5618, 0], ["O", "4c", 0.0636, 0.0256, 0.3835], ["I", "4c", 0.2013, 0.484, 0.8271]], "relaxed_in": "r²SCAN+rVV10", "starting_structure": "a measured one from the Crystallography Open Database"}, "values": {"stable_charges": null, "transition_levels": null, "formation_energy_with_fermi_level_at_valence_band_top_eV": null, "formation_energy_with_fermi_level_in_mid_gap_eV": null}, "ground_state": {"method": "r²SCAN+rVV10", "program": "our DFT code", "energy_above_hull_meV_per_atom": 227, "magnetic_order": "none"}, "notes_on_the_results": {"notes": ["The band edges are HSE06's, by our DFT code, 2.4 eV apart. Aligned by the mean electrostatic potential, HSE06's valence-band top lies 0.61 eV below r²SCAN+rVV10's, and its conduction-band bottom 0.32 eV above r²SCAN+rVV10's, whose gap is 1.44 eV with the supercell's settings. These values leave out spin–orbit coupling, which narrows the ground state's gap by 0.04 eV. Unless it is said below, a deep level stays put while those edges move, so its depth changes by that edge's shift.", "The defect's levels aren't settled, since at a charge of +2, +1 and 0 a run didn't finish or didn't settle.", "The study goes on without counting those runs of the defect, so none of the numbers below is settled. That leaves no calculated state at a charge of +2 and +1, though one there may be stable. It may lie far lower, so any formation energy below may be far too high, and any charge beyond those that were calculated is a guess. The states that are counted give no level in the gap.", "At a charge of 0, its 2 nearest C (at first 1.38 Å away) move about 0.05 Å inwards, and two C have formed a bond of 1.48 Å.", "Formation energy, not settled: −1.08 eV with the Fermi level in mid-gap (−1.08 eV at the valence-band top and −1.08 eV at the conduction-band bottom), with a chemical potential, counted from the element at 0 K, of −2.55 eV for O, in equilibrium with elemental C, solid NH₃·H₂O, solid (NH₄)₂CO₃·H₂O from OQMD and solid H₂O from the Materials Project. By these energies the crystal can't form from H₂, I₂, N₂ and O₂ at 1000 K and 1 bar (−0.71 eV for H, −1.06 eV for I, −1.03 eV for N and −1.10 eV for O), so, of the growths that its competing phases allow, the one that needs the least of those gases is taken, whether or not it is the best. Where the energy is below zero, the defect would form until it had moved the Fermi level. These energies put the crystal 227 meV per atom above its competing phases of other formulas, so it is taken as level with them, which narrows the chemical potentials' range or fixes them.", "At a charge of +2, +1 and 0 at least one starting structure didn't settle, or rearranged the whole cell, and is left out.", "The remaining notes are on the crystal's structure and ground state.", "Its volume ends 5% smaller than in the measured structure from which it began. The calculation leaves out thermal and zero-point expansion."]}, "run_times": {"this_property": ["Our DFT code, r²SCAN single point, 2 runs (53 atoms): 20 s (36 k-points) and 31 s (80 k-points) on 16 vCPUs (AMD EPYC).", "Our DFT code, r²SCAN single point with band energies, 2 runs (53 atoms, 36 k-points): 21 s (bands at 10 k-points) and 31 s (bands at 50 k-points) on 16 vCPUs (AMD EPYC).", "Our DFT code, HSE06 single point with band energies (53 atoms, 49 k-points, bands at 1 k-point): 9.3 min on 32 vCPUs (Intel Xeon).", "Our DFT code, r²SCAN single point with band energies (53 atoms, 49 k-points, bands at 4 k-points): 17 s on 16 vCPUs (AMD EPYC).", "Our DFT code, r²SCAN DFPT Γ-point phonons, permittivity and Born charges with their ground state (53 atoms, 48 k-points, further k-points of its own for the field's response): 9.4 min on 16 vCPUs (AMD EPYC).", "pydefect, finite-size charge corrections, 7 runs: 2 to 4 s each on 4 vCPUs, summing to 24 s.", "Its runs, timed or not, include those on the perfect crystal, and any on an element, but not those behind its hull of competing phases."]}}